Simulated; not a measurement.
{"series": "Core levels of the products of the adsorption of PCl3 on α-Al₂O₃(0001)", "what_changes": "how the surface is ended", "about": "These values are gathered from the members' own records, and the series may have further members that aren't given here. A pair of members is compared in the methods that have both. The methods disagree on it if two put it in opposite orders, each by more than any stated margin, and it's otherwise too close to tell if one is within that margin. Signs are counted likewise. A percentage is null where the mean size is within the margin. Agreement between methods doesn't show that they're right.", "quantities": [{"quantity": "P 2p3/2 binding energy from the clean face's vacuum level, in eV", "methods_and_checks": ["Plane-wave PAW DFT in VASP 6.6.1, as the difference of total energies with and without a core hole, corrected on a surface for the hole's periodic images. Each functional takes the same structure, which r²SCAN+rVV10 in our DFT code relaxed, mostly from a learned potential's proposal. Each element's binding energies are tied to one measured line, so the functionals' agreement on their size shows little, and it's their changes between members that test them. The runs have a frozen core, and on our test molecules r²SCAN's 2p shifts of Al, Si, P and S were on average 6 to 7% larger than all-electron PySCF's, by up to 0.6 eV, and some metals' were off by as large a share or more. A small shift whose initial- and final-state parts nearly cancel can be off by a larger one. A member with unlike atoms of an element gives the sort that its note names. Unless the quantity names an element, that atom can be of another element from one member to the next, as the one that binds comes first. Outside metals each face has its own zero, its vacuum level, so a change of binding energy between faces includes that of their potentials, and spectra wouldn't show it as it stands. Members can differ in their site and coverage, and their own records have the known errors."], "members": [{"member": "bare α-Al₂O₃(0001)", "note": "2p3/2 of P, bonded to 3 O of the surface; its sort is unchecked against measurements", "r²SCAN": 138.27, "HSE06": 138.48, "PBEsol": 138.09}, {"member": "hydroxylated α-Al₂O₃(0001), with 15.3 bridging OH per nm²", "note": "2p3/2 of P in Cl2P, bonded to 2 Cl, and to O of the surface; its sort is unchecked against measurements", "r²SCAN": 137.17, "HSE06": 137.34, "PBEsol": 137.01}], "agreement": {"margin": 0.1, "all methods": {"on_each_member's_sign": {"agree": 2, "disagree": 0}, "on_each_pair's_order": {"agree": 1, "disagree": 0}}, "HSE06 against r²SCAN": {"on_each_member's_sign": {"agree": 2, "disagree": 0}, "on_each_pair's_order": {"agree": 1, "disagree": 0}, "mean_difference": 0.19, "mean_absolute_difference_as_percent_of_the_mean_size": 0.1, "mean_absolute_difference_in_changes_between_members_as_percent_of_their_mean_size": 3.6}, "PBEsol against r²SCAN": {"on_each_member's_sign": {"agree": 2, "disagree": 0}, "on_each_pair's_order": {"agree": 1, "disagree": 0}, "mean_difference": -0.17, "mean_absolute_difference_as_percent_of_the_mean_size": 0.1, "mean_absolute_difference_in_changes_between_members_as_percent_of_their_mean_size": 1.8}}}, {"quantity": "shift from free PCl3's P bonded to 3 Cl, in eV", "methods_and_checks": ["Plane-wave PAW DFT in VASP 6.6.1, as the difference of total energies with and without a core hole, corrected on a surface for the hole's periodic images. Each functional takes the same structure, which r²SCAN+rVV10 in our DFT code relaxed, mostly from a learned potential's proposal. Each element's binding energies are tied to one measured line, so the functionals' agreement on their size shows little, and it's their changes between members that test them. The runs have a frozen core, and on our test molecules r²SCAN's 2p shifts of Al, Si, P and S were on average 6 to 7% larger than all-electron PySCF's, by up to 0.6 eV, and some metals' were off by as large a share or more. A small shift whose initial- and final-state parts nearly cancel can be off by a larger one. A member with unlike atoms of an element gives the sort that its note names. Unless the quantity names an element, that atom can be of another element from one member to the next, as the one that binds comes first. Outside metals each face has its own zero, its vacuum level, so a change of binding energy between faces includes that of their potentials, and spectra wouldn't show it as it stands. Members can differ in their site and coverage, and their own records have the known errors."], "members": [{"member": "bare α-Al₂O₃(0001)", "note": "2p3/2 of P, bonded to 3 O of the surface; counted from free PCl3's P bonded to 3 Cl; its sort is unchecked against measurements", "r²SCAN": -1.59, "HSE06": -1.52, "PBEsol": -1.64}, {"member": "hydroxylated α-Al₂O₃(0001), with 15.3 bridging OH per nm²", "note": "2p3/2 of P in Cl2P, bonded to 2 Cl, and to O of the surface; counted from free PCl3's P bonded to 3 Cl; its sort is unchecked against measurements", "r²SCAN": -2.69, "HSE06": -2.65, "PBEsol": -2.72}], "agreement": {"margin": 0.1, "all methods": {"on_each_member's_sign": {"agree": 2, "disagree": 0}, "on_each_pair's_order": {"agree": 1, "disagree": 0}}, "HSE06 against r²SCAN": {"on_each_member's_sign": {"agree": 2, "disagree": 0}, "on_each_pair's_order": {"agree": 1, "disagree": 0}, "mean_difference": 0.055, "mean_absolute_difference_as_percent_of_the_mean_size": 2.6, "mean_absolute_difference_in_changes_between_members_as_percent_of_their_mean_size": 2.7}, "PBEsol against r²SCAN": {"on_each_member's_sign": {"agree": 2, "disagree": 0}, "on_each_pair's_order": {"agree": 1, "disagree": 0}, "mean_difference": -0.04, "mean_absolute_difference_as_percent_of_the_mean_size": 1.9, "mean_absolute_difference_in_changes_between_members_as_percent_of_their_mean_size": 1.8}}}, {"quantity": "Cl 2p3/2 binding energy from the clean face's vacuum level, in eV", "methods_and_checks": ["Plane-wave PAW DFT in VASP 6.6.1, as the difference of total energies with and without a core hole, corrected on a surface for the hole's periodic images. Each functional takes the same structure, which r²SCAN+rVV10 in our DFT code relaxed, mostly from a learned potential's proposal. Each element's binding energies are tied to one measured line, so the functionals' agreement on their size shows little, and it's their changes between members that test them. The runs have a frozen core, and on our test molecules r²SCAN's 2p shifts of Al, Si, P and S were on average 6 to 7% larger than all-electron PySCF's, by up to 0.6 eV, and some metals' were off by as large a share or more. A small shift whose initial- and final-state parts nearly cancel can be off by a larger one. A member with unlike atoms of an element gives the sort that its note names. Unless the quantity names an element, that atom can be of another element from one member to the next, as the one that binds comes first. Outside metals each face has its own zero, its vacuum level, so a change of binding energy between faces includes that of their potentials, and spectra wouldn't show it as it stands. Members can differ in their site and coverage, and their own records have the known errors."], "members": [{"member": "bare α-Al₂O₃(0001)", "note": "2p3/2 of Cl, bonded to Al of the surface; its sort is unchecked against measurements", "r²SCAN": 203.39, "HSE06": 203.37, "PBEsol": 203.47}, {"member": "hydroxylated α-Al₂O₃(0001), with 15.3 bridging OH per nm²", "note": "2p3/2 of Cl in Cl2P, bonded to P; its sort is unchecked against measurements", "r²SCAN": 203.58, "HSE06": 203.56, "PBEsol": 203.58}], "agreement": {"margin": 0.1, "all methods": {"on_each_member's_sign": {"agree": 2, "disagree": 0}, "on_each_pair's_order": {"agree": 1, "disagree": 0}}, "HSE06 against r²SCAN": {"on_each_member's_sign": {"agree": 2, "disagree": 0}, "on_each_pair's_order": {"agree": 1, "disagree": 0}, "mean_difference": -0.02, "mean_absolute_difference_as_percent_of_the_mean_size": 0.0, "mean_absolute_difference_in_changes_between_members_as_percent_of_their_mean_size": 0.0}, "PBEsol against r²SCAN": {"on_each_member's_sign": {"agree": 2, "disagree": 0}, "on_each_pair's_order": {"agree": 1, "disagree": 0}, "mean_difference": 0.04, "mean_absolute_difference_as_percent_of_the_mean_size": 0.0, "mean_absolute_difference_in_changes_between_members_as_percent_of_their_mean_size": 42.1}}}, {"quantity": "shift from free PCl3's Cl bonded to P, in eV", "methods_and_checks": ["Plane-wave PAW DFT in VASP 6.6.1, as the difference of total energies with and without a core hole, corrected on a surface for the hole's periodic images. Each functional takes the same structure, which r²SCAN+rVV10 in our DFT code relaxed, mostly from a learned potential's proposal. Each element's binding energies are tied to one measured line, so the functionals' agreement on their size shows little, and it's their changes between members that test them. The runs have a frozen core, and on our test molecules r²SCAN's 2p shifts of Al, Si, P and S were on average 6 to 7% larger than all-electron PySCF's, by up to 0.6 eV, and some metals' were off by as large a share or more. A small shift whose initial- and final-state parts nearly cancel can be off by a larger one. A member with unlike atoms of an element gives the sort that its note names. Unless the quantity names an element, that atom can be of another element from one member to the next, as the one that binds comes first. Outside metals each face has its own zero, its vacuum level, so a change of binding energy between faces includes that of their potentials, and spectra wouldn't show it as it stands. Members can differ in their site and coverage, and their own records have the known errors."], "members": [{"member": "bare α-Al₂O₃(0001)", "note": "2p3/2 of Cl, bonded to Al of the surface; counted from free PCl3's Cl bonded to P; its sort is unchecked against measurements", "r²SCAN": -3.0, "HSE06": -3.03, "PBEsol": -2.91}, {"member": "hydroxylated α-Al₂O₃(0001), with 15.3 bridging OH per nm²", "note": "2p3/2 of Cl in Cl2P, bonded to P; counted from free PCl3's Cl bonded to P; its sort is unchecked against measurements", "r²SCAN": -2.81, "HSE06": -2.84, "PBEsol": -2.8}], "agreement": {"margin": 0.1, "all methods": {"on_each_member's_sign": {"agree": 2, "disagree": 0}, "on_each_pair's_order": {"agree": 1, "disagree": 0}}, "HSE06 against r²SCAN": {"on_each_member's_sign": {"agree": 2, "disagree": 0}, "on_each_pair's_order": {"agree": 1, "disagree": 0}, "mean_difference": -0.03, "mean_absolute_difference_as_percent_of_the_mean_size": 1.0, "mean_absolute_difference_in_changes_between_members_as_percent_of_their_mean_size": 0.0}, "PBEsol against r²SCAN": {"on_each_member's_sign": {"agree": 2, "disagree": 0}, "on_each_pair's_order": {"agree": 1, "disagree": 0}, "mean_difference": 0.05, "mean_absolute_difference_as_percent_of_the_mean_size": 1.7, "mean_absolute_difference_in_changes_between_members_as_percent_of_their_mean_size": 42.1}}}, {"quantity": "shift from the substrate's own line, of a surface atom that the species has changed, in eV", "methods_and_checks": ["Plane-wave PAW DFT in VASP 6.6.1, as the difference of total energies with and without a core hole, corrected on a surface for the hole's periodic images. Each functional takes the same structure, which r²SCAN+rVV10 in our DFT code relaxed, mostly from a learned potential's proposal. Each element's binding energies are tied to one measured line, so the functionals' agreement on their size shows little, and it's their changes between members that test them. The runs have a frozen core, and on our test molecules r²SCAN's 2p shifts of Al, Si, P and S were on average 6 to 7% larger than all-electron PySCF's, by up to 0.6 eV, and some metals' were off by as large a share or more. A small shift whose initial- and final-state parts nearly cancel can be off by a larger one. A member with unlike atoms of an element gives the sort that its note names. Unless the quantity names an element, that atom can be of another element from one member to the next, as the one that binds comes first. Outside metals each face has its own zero, its vacuum level, so a change of binding energy between faces includes that of their potentials, and spectra wouldn't show it as it stands. Members can differ in their site and coverage, and their own records have the known errors."], "members": [{"member": "bare α-Al₂O₃(0001)", "note": "1s of surface O bonded to 3 Al, and to P of the species; its sort is unchecked against measurements", "r²SCAN": 2.0, "HSE06": 2.03, "PBEsol": 1.89}, {"member": "hydroxylated α-Al₂O₃(0001), with 15.3 bridging OH per nm²", "note": "1s of surface O bonded to Al, and to P of the species; its sort is unchecked against measurements", "r²SCAN": 1.74, "HSE06": 1.72, "PBEsol": 1.67}], "agreement": {"margin": 0.1, "all methods": {"on_each_member's_sign": {"agree": 2, "disagree": 0}, "on_each_pair's_order": {"agree": 1, "disagree": 0}}, "HSE06 against r²SCAN": {"on_each_member's_sign": {"agree": 2, "disagree": 0}, "on_each_pair's_order": {"agree": 1, "disagree": 0}, "mean_difference": 0.005, "mean_absolute_difference_as_percent_of_the_mean_size": 1.3, "mean_absolute_difference_in_changes_between_members_as_percent_of_their_mean_size": 19.2}, "PBEsol against r²SCAN": {"on_each_member's_sign": {"agree": 2, "disagree": 0}, "on_each_pair's_order": {"agree": 1, "disagree": 0}, "mean_difference": -0.09, "mean_absolute_difference_as_percent_of_the_mean_size": 4.8, "mean_absolute_difference_in_changes_between_members_as_percent_of_their_mean_size": 15.4}}}]}